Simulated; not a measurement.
{"formula": "La2SiP4", "space_group": "P2_1/m", "property": "relaxed structure and formation energy", "method": {"name": "r²SCAN", "program": "dft", "known_error": "On compounds other than oxides and halides in our tests, it missed measured formation enthalpies by 0.06 eV per atom and volumes by 1.6% on average. Its competing phases and elements may have used any of our builds. Put on one zero, their energies agreed within 0.13 meV per atom in nine of ten, but about one magnetic run in fifty ended in another state."}, "notes": ["A learned potential took the relaxation's first steps, and DFT finished it. No distortion of lower symmetry was looked for, except any that an order of spins or orbitals brings, so the crystal may be unstable against one.", "The hull is built from a list of measured and predicted phases of these elements, in the same method. Most of those were relaxed by a learned potential and then loosely by DFT, which in a few left the potential's cell as it was.", "The states at the Fermi level are averaged over about 0.1 eV.", "A label such as La1 counts that element's sites, in the structure's order.", "The formation energy is relative to double hcp La, diamond Si and black P (measured enthalpies usually start from red P or else from white P, which lies higher).", "Our list of phases has no other structure of this formula, so none was compared."], "values": {"formation_energy_eV_per_atom": -1.049, "energy_above_hull_meV_per_atom": 96, "cohesive_energy_eV_per_atom": 4.77, "band_gap_eV": 0.0, "states_at_fermi_level_per_eV_per_atom": 0.16, "unenhanced_sommerfeld_coefficient_mJ_per_K2_per_mol_of_atoms": 0.37, "density_g_per_cm3": 4.43, "volume_Å3_per_atom": 23.01, "magnetic_order": "none", "dimensions_of_bonding": 3, "is_polar": false, "nearest_neighbours_Å": {"Si–P": 2.22, "La–P": 2.95}, "neighbours": {"La1": "8 P at 2.97 to 3.27 Å", "La2": "8 P at 2.95 to 3.13 Å", "Si": "4 P (2 at 2.22 and 2 at 2.30 Å) [SiP₄, with angles of 81, 112, 113 and 120°]", "P1": "1 Si at 2.22 Å and 4 La (1 at 2.99, 2 at 3.03 and 1 at 3.27 Å)", "P2": "1 Si at 2.22 Å and 4 La (1 at 2.95, 2 at 2.97 and 1 at 3.02 Å)", "P3": "1 Si at 2.30 Å, 1 P at 2.52 Å (Si–P–P 130°) and 4 La (1 at 3.07, 1 at 3.08 and 2 at 3.13 Å)"}, "shortest_distances_of_other_pairs_Å": {"La–Si": 3.38}, "lowest_mixture_of_other_formulas": [{"formula": "LaSiP3", "space_group": "Pna2_1", "share_of_atoms": 0.714, "formation_energy_eV_per_atom": -0.874, "structure_is_from": "the Materials Project"}, {"formula": "LaP", "space_group": "Fm-3m", "share_of_atoms": 0.286, "formation_energy_eV_per_atom": -1.823, "structure_is_from": "the Materials Project"}], "energy_above_that_mixture_meV_per_atom": 96}, "structure": {"cell": {"a": 7.072, "b": 5.505, "c": 8.675, "beta": 107.46}, "sites": [["La", "2e", 0.2248, 0.25, 0.4378], ["La", "2e", 0.2633, 0.25, 0.937], ["Si", "2e", 0.7623, 0.25, 0.8079], ["P", "2e", 0.9197, 0.25, 0.0705], ["P", "2e", 0.9345, 0.25, 0.6316], ["P", "4f", 0.5027, 0.5211, 0.7384]], "relaxed_in": "r²SCAN", "before_relaxation": {"source": "a calculated one from the Alexandria database", "space_group": "P2_1/m", "cell": {"a": 7.043, "b": 5.463, "c": 8.678, "beta": 107.54}, "sites": [["La", "2e", 0.223, 0.25, 0.4364], ["La", "2e", 0.263, 0.25, 0.9382], ["Si", "2e", 0.7655, 0.25, 0.8111], ["P", "2e", 0.9158, 0.25, 0.0759], ["P", "2e", 0.9354, 0.25, 0.6308], ["P", "4f", 0.4997, 0.5291, 0.7376]]}}, "notes_on_the_results": {"notes": ["Through its 8 P, La1 shares faces with 2 La, edges with 6 La and 3 Si, and corners with 6 La and 2 Si. Through its 8 P, La2 shares faces with 2 La, edges with 6 La and 4 Si, and corners with 6 La. Through its 4 P, Si shares edges with 7 La, and corners with 2 La.", "No moments survive from a start with parallel spins.", "Its electrons could fill whole bands, but these overlap the next by at least 1.06 eV."]}, "run_times": {"relaxation_and_ground_state": ["The learned potential PET-MAD, first guess at the structure, which DFT may not use (14 atoms): 18 s on 4 vCPUs (AMD EPYC).", "r²SCAN single point, 2 runs (14 atoms): 25 s (36 k-points, spin-polarised) and 33 s (96 k-points, light settings) on 4 vCPUs (Intel Xeon).", "r²SCAN single point, 2 runs (14 atoms): 6 s (96 k-points, spin-polarised, light settings) and 12 s (294 k-points) on 16 vCPUs (AMD EPYC).", "r²SCAN relaxation, 2 runs (14 atoms): 18 s (120 k-points, 9 steps) and 42 s (294 k-points, 6 steps) on 16 vCPUs.", "r²SCAN single point with band energies (14 atoms, 144 k-points, bands at 213 k-points): 16 s on 16 vCPUs (AMD EPYC).", "Together these used 30 vCPU-minutes."]}}